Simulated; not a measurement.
{"step": "O–H → H on another O, sought towards the channel's middle, in a cell of charge +1", "site": "one of the stack's own O atoms", "place": "1.9 Å into the amorphous Al₂O₃ from interface 1, bixbyite In₂O₃(001) under amorphous Al₂O₃", "stack": "amorphous Al₂O₃ on bixbyite In₂O₃(001)", "series": ["a proton's hop in amorphous Al₂O₃, towards the channel's middle, in a stack of amorphous Al₂O₃ on bixbyite In₂O₃(001), by its depth at interface 1, bixbyite In₂O₃(001) under amorphous Al₂O₃"], "model": "The clean cell has 230 atoms and is 10.2 × 10.2 Å in the plane. It repeats 15 Å of bixbyite In₂O₃ and 12 Å of amorphous Al₂O₃, with no vacuum. The periodic stack has 15 Å of bixbyite In₂O₃(001), at its own lattice, and 12 Å of amorphous Al₂O₃, with two abrupt interfaces and no hydrogen. The glass was melted and quenched between the crystal's faces, with springs to keep the crystal whole, on the learned potential NEP89, and then annealed on the learned potential PET-MAD, while a restraint kept the layers from polarising along the normal. This one was chosen from 8 that r²SCAN relaxed, by their energies, gaps, built-in fields and odd coordinations. r²SCAN aged it by keeping whichever of 140 local disturbances lowered it, and relaxed its atoms and its period. It is one model of many possible local structures. The disorder of so small a cell leaves a built-in field of about 0.5 V/nm in the film, in HSE06, which shifts its levels with depth.", "method": "Plane-wave PAW DFT in our DFT code, with waves that fade out about a cutoff of 510 eV and end at 561, the one k-point (¼, ¼, ¼) and 0.01 eV of Gaussian smearing. A model of springs sketched routes for this step, with its possible partners and the sides from which they meet. A learned potential followed those, and proposed 4 routes. The meta-GGA r²SCAN took a single point at each one's top, and relaxed the ends of each, with all atoms free in a fixed lattice. It ran a climbing-image nudged elastic band of five inner images on 1 of them. The screened hybrid HSE06 then relaxed that route's ends and band again. The values in the double range-separated hybrid HISS are single points on HSE06's structures. A charge's periodic images are removed by this study's own solution of Komsa and Pasquarello's model for layered dielectrics. A band edge is the bulk's in the same functional, lined up by the potential in its layer. Every functional's start, top and end were solved with a search for lower electronic states. This is one step at one site of one model, and another mechanism can be lower. The energies have no vibrations, tunnelling or temperature.", "known_errors": "Against 10 measured activation energies of H₂'s reaction with dangling bonds and of the H's loss, with zero-point terms, HSE06 was 0.35 eV off on average (16% of their size). That missed our marks, but beat predicting no change between like cases. The others' mean misses were: HISS 0.36 eV (17%), r²SCAN 0.39 eV (18%). At the Si and Ge of a channel, its barriers counted from H₂ in the gas were on average 0.33 eV too low (21%), and its energies to free an H atom 0.48 eV too high (18%). Some of the measured barriers count from H₂ dissolved in the oxide, which could move that first error by 0.1 eV (6%) either way. Those are all in Si, SiGe, SiC or SiO₂, and no other material's, passivant's or step's energy was checked. In 162 cases drawn at random, a wider search from another seed found a top over 0.1 eV lower in r²SCAN for 11, by up to 1.05 eV (65% of its barrier). In 124 cases, VASP's r²SCAN barrier on the same structures differed by 0.01 eV on average (0.9%).", "notes": ["In r²SCAN another route's start, with the reactants placed otherwise, lies 0.54 eV under this one's, so the barrier from there is that much higher.", "In r²SCAN another route's end, with the products placed otherwise, lies 0.37 eV under this one's, so the barrier from there is that much higher.", "The two paths differ in whether Al156–O206 changes, so some of the functionals' spread may come from that."], "conventions": "The reaction energy is the end's less the start's. Each is this route's own local minimum, with the reactants or the products side by side, and their lowest form can lie well under it. Atoms keep their numbers in the clean stack, but for added ones and the site's own H, which follow those, and z runs across the layers. Each near atom is given in one periodic image, so a bond may cross the cell's edge. An IAO charge is an atom's charge in our DFT code's intrinsic atomic orbitals. This thin cell's gap is wider than the bulk's, so it can hold a carrier on atoms that it would leave in a thick layer.", "bonds_in_HSE06": {"broken": ["Al140–O216", "O203–H231"], "formed": ["Al140–O203", "O206–H231"]}, "barrier_eV": {"HSE06": 0.2, "HISS": 0.23, "r²SCAN": 0.21}, "reverse_barrier_eV": {"HSE06": 0.47, "HISS": 0.54, "r²SCAN": 0.47}, "reaction_energy_eV": {"HSE06": -0.28, "HISS": -0.31, "r²SCAN": -0.26}, "agreement_of_the_functionals": {"spread_of_the_barrier": "0.03 eV, or 15% of HSE06's barrier", "all_give_the_reaction_energy_one_sign": true}, "paths": {"HSE06": {"distance_along_it_angstrom": [0.0, 0.59, 1.09, 1.52, 1.91, 2.44, 2.85], "uncorrected_energy_eV": [0.0, 0.02, 0.19, 0.0, -0.07, -0.2, -0.28], "lengths_angstrom": {"Al140–O203": [2.46, 2.11, 1.91, 1.84, 1.82, 1.81, 1.8], "Al140–O216": [1.86, 2.03, 2.41, 2.59, 2.73, 2.77, 2.77], "O203–H231": [0.97, 0.99, 1.2, 1.63, 1.89, 2.22, 2.46], "O206–H231": [1.92, 1.61, 1.2, 0.99, 0.97, 0.97, 0.98]}}, "r²SCAN": {"distance_along_it_angstrom": [0.0, 0.5, 0.99, 1.49, 2.11, 2.63, 3.26], "uncorrected_energy_eV": [0.0, 0.02, 0.05, 0.2, -0.01, -0.11, -0.26], "lengths_angstrom": {"Al140–O203": [2.55, 2.33, 2.1, 1.91, 1.83, 1.81, 1.8], "Al140–O216": [1.84, 1.9, 2.04, 2.41, 2.69, 2.78, 2.79], "Al156–O206": [2.18, 2.5, 2.74, 2.74, 2.92, 3.03, 2.94], "O203–H231": [0.98, 0.98, 0.99, 1.2, 1.79, 2.09, 2.48], "O206–H231": [2.03, 1.85, 1.61, 1.2, 0.97, 0.97, 0.98]}}}, "hydrogen's_vibrations_in_r²SCAN": {"moving_atoms_with_all_others_held": ["H231"], "harmonic_modes_per_cm": {"start": [909, 1039, 3399], "top": ["314i", 1255, 1725], "end": [759, 1081, 3277]}, "zero_point_energy_to_add_eV": {"barrier": {"H": -0.147, "D": -0.104}, "reverse_barrier": {"H": -0.133, "D": -0.094}, "reaction_energy": {"H": -0.014, "D": -0.01}}}, "rates": {"about": "Estimates as (kT/h) exp(−barrier/kT), with any zero-point term above, and with no entropy or tunnelling. They are for atoms that already lie as at that end, so the supply of a reactant isn't in them. A barrier under 0.15 eV has none, nor has a path with no top between its ends, or an end that is held or that lies over a dip. The isotope ratio is from the harmonic partition functions of the modes above. An error of 0.1 eV is a factor of 18 at 125 °C, and of 6 at 400 °C.", "reverse at 125 °C": {"log10_per_second": {"HSE06": 8.7, "HISS": 7.8, "r²SCAN": 8.7}, "spread_in_decades": 0.9, "rate_over_that_with_D_for_every_moving_H": 3.4}, "reverse at 400 °C": {"log10_per_second": {"HSE06": 10.6, "HISS": 10.1, "r²SCAN": 10.6}, "spread_in_decades": 0.5, "rate_over_that_with_D_for_every_moving_H": 2.2}}, "electrons_in_HSE06": {"gap of bixbyite In₂O₃, eV": 2.6, "start": {"iao_charges": {"H231": 0.38, "O203": -0.74, "O206": -0.86}}, "top": {"iao_charges": {"H231": 0.36, "O203": -0.81, "O206": -0.83}}, "end": {"iao_charges": {"H231": 0.38, "O203": -0.89, "O206": -0.73}}}, "ends_in_HSE06": {"start": [{"atom": "H231", "bonds_angstrom": {"O203": 0.974}}, {"atom": "O203", "bonds_angstrom": {"H231": 0.974, "Al164": 1.893, "Al143": 1.936}, "bond_angles_degrees": [90.9, 94.7, 124.1]}, {"atom": "O206", "bonds_angstrom": {"Al143": 1.84, "In46": 2.08, "In48": 2.218}, "bond_angles_degrees": [100.1, 101.1, 126.3]}], "end": [{"atom": "H231", "bonds_angstrom": {"O206": 0.976}}, {"atom": "O203", "bonds_angstrom": {"Al140": 1.803, "Al164": 1.842, "Al143": 1.847}, "bond_angles_degrees": [112.0, 119.2, 125.0]}, {"atom": "O206", "bonds_angstrom": {"H231": 0.976, "Al143": 1.924, "In46": 2.21, "In48": 2.264}, "bond_angles_degrees": [94.8, 100.2, 104.9, 109.1, 122.6, 123.9]}]}, "near_atoms_in_HSE06_angstrom": {"start": {"H231": [-0.52, -0.36, 0.18], "O203": [-0.93, 0.26, 0.81], "O206": [0.93, 0.39, -0.83], "Al143": [-0.06, 1.75, -0.07], "Al164": [-0.25, -0.6, 2.35], "O199": [1.5, -0.25, 1.91], "Al140": [-2.67, -1.05, -0.34], "O205": [-1.29, -1.72, -1.24], "O171": [0.14, -2.24, 1.11], "Al156": [1.76, -1.59, 0.75], "In46": [0.31, -0.87, -2.36], "O120": [0.61, 2.55, 1.42], "O113": [-1.54, 2.58, -0.89], "O114": [1.03, 2.99, -1.03], "O117": [2.24, -2.38, -0.77], "O227": [-3.3, 0.25, -1.26], "O224": [-3.06, -1.05, 1.35], "In48": [2.49, 1.58, -1.86], "O184": [-0.42, 0.85, 3.48], "O100": [1.64, 0.54, -3.5], "O193": [3.31, 2.64, 0.13], "O172": [4.1, 0.41, -1.16], "O216": [-3.89, -2.41, -0.73]}, "top, those over 0.1 Å from the start": {"H231": [0.0, 0.0, 0.0], "O203": [-0.94, 0.23, 0.71], "O206": [0.8, 0.4, -0.8], "Al143": [-0.13, 1.88, -0.1], "Al140": [-2.29, -0.76, -0.21], "Al156": [1.75, -1.68, 0.81], "O227": [-3.2, 0.29, -1.23]}, "end, those over 0.1 Å from the start": {"H231": [1.33, 0.23, 0.09], "O203": [-1.03, 0.4, 0.78], "O206": [0.97, 0.51, -0.78], "Al143": [-0.21, 1.84, -0.03], "Al164": [-0.36, -0.52, 2.23], "O199": [1.46, -0.32, 1.78], "Al140": [-2.19, -0.6, -0.18], "O171": [0.02, -2.34, 1.14], "Al156": [1.69, -1.85, 0.88], "O224": [-3.06, -1.1, 1.26], "In48": [2.55, 1.69, -1.89], "O216": [-4.06, -2.53, -0.83]}}, "in_a_second_code_eV": {"about": "r²SCAN single points on the same structures, over the start and uncorrected.", "VASP 6.6.1": {"top": 0.2, "end": -0.27}, "our DFT code": {"top": 0.2, "end": -0.26}}, "run_times": ["r²SCAN relaxation in our DFT code (230 atoms): 73 s on 16 vCPUs (AMD EPYC).", "r²SCAN single point with a search for lower states in our DFT code, 4 runs (230 to 231 atoms): 100 to 184 s each on 16 vCPUs (AMD EPYC).", "searches for saddles and their ends with a learned potential, and not DFT (231 atoms): 16 s on one shared H100.", "r²SCAN single point in our DFT code, 4 runs (231 atoms): 46 to 120 s each on 16 vCPUs (AMD EPYC, Intel Xeon).", "r²SCAN relaxation of a reaction's end in our DFT code, 8 runs (231 atoms): 69 to 132 s each on 16 vCPUs (AMD EPYC, Intel Xeon).", "r²SCAN elastic band in our DFT code (231 atoms): 557 s on 16 vCPUs (AMD EPYC).", "HSE06 relaxation in our DFT code (230 atoms): 186 s on 16 vCPUs (AMD EPYC).", "HSE06 single point with a search for lower states in our DFT code (230 atoms): 371 s on 32 vCPUs (AMD EPYC).", "HSE06 relaxation of a reaction's end in our DFT code (231 atoms): 15 s on one H200.", "HSE06 relaxation of a reaction's end in our DFT code (231 atoms): 12 s on one H100.", "HSE06 elastic band in our DFT code (231 atoms): 60 s on one H200.", "HSE06 single point with a search for lower states in our DFT code, 3 runs (231 atoms): 32 to 33 s each on one H100.", "HISS single point with a search for lower states in our DFT code (231 atoms): 80 s on one H200.", "HISS single point with a search for lower states in our DFT code (230 atoms): 462 s on 32 vCPUs (AMD EPYC).", "HISS single point with a search for lower states in our DFT code, 2 runs (231 atoms): 49 to 51 s each on one H100.", "r²SCAN displacements of hydrogen in our DFT code, 3 runs (231 atoms): 131 to 147 s each on 16 vCPUs (AMD EPYC)."]}